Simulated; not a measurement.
{"formula": "TlAgSnF6", "space_group": "P312", "property": "electric field gradients and quadrupole couplings", "method": {"name": "r²SCAN", "program": "dft", "known_error": "In our tests on 74 crystals, 83 quadrupole couplings of various elements lay typically 10% from the measured ones, and within 25% four times in five, though small ones can be far off."}, "notes": ["The gradients are for atoms at rest. Vzz is the tensor's principal value of largest size.", "Spin–orbit coupling is left out, which can move the gradients at and beside Tl and Sn. In our tests it moved some heavy elements' by next to nothing, and Bi's in Bi₂Se₃ by over half.", "We haven't compared a gradient at Tl with measurement, so the known error doesn't cover it.", "The remaining notes are on the crystal's structure and ground state.", "r²SCAN puts Cu's and Ag's filled d levels too high, so such a compound's gap is typically 1 to 2 eV too narrow, and can close.", "With spin–orbit coupling a gap in r²SCAN is usually too narrow, so it needn't be nearer the real one than the gap without."], "values": {"sites": {"Tl": {"Vzz_1e21_V_per_m2": -0.011, "asymmetry": 0.0}, "Ag": {"Vzz_1e21_V_per_m2": 4.37, "asymmetry": 0.0, "Vzz_axis": "along c"}, "Sn": {"Vzz_1e21_V_per_m2": 1.67, "asymmetry": 0.0}, "F": {"Vzz_1e21_V_per_m2": 10.4, "asymmetry": 0.38}}}, "structure": {"cell": {"a": 6.058, "c": 5.433}, "sites": [["Tl", "1a", 0, 0, 0], ["Ag", "1d", "1/3", "2/3", 0.5], ["Sn", "1f", "2/3", "1/3", 0.5], ["F", "6l", 0.4016, 0.0587, 0.7053]], "relaxed_in": "r²SCAN", "starting_structure": "a calculated one from the Alexandria database"}, "ground_state": {"method": "r²SCAN", "program": "dft", "energy_above_hull_meV_per_atom": 22, "magnetic_order": "none"}, "notes_on_the_results": {"notes": ["By Löwdin's projections, Ag's d orbitals hold 9.98 electrons, and dxy + dx²−y² − (dxz + dyz)/2 − dz² is 0.00, with z along the axis of Vzz. These counts move charge from anions to cations, so they compare only between sites with like neighbours, and to about 0.03 electron. A positive imbalance makes Vzz more positive, but uneven p orbitals, which aren't counted, often outweigh it."]}, "run_times": {"this_property": ["r²SCAN single point with electric field gradients (9 atoms, 252 k-points): 22 s on 4 vCPUs (Intel Xeon).", "r²SCAN single point (9 atoms, 252 k-points): 27 s on 4 vCPUs (Intel Xeon).", "Together these used 3.3 vCPU-minutes."]}}